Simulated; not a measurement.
{"material": "P6₃/mmc Ti₃Al(0001) on P-42₁c Pd₄S(100)", "family": "joints between two conductors", "design": {"substrate": "Pd4S", "film": "Ti3Al", "fit": 1}, "method": "One abrupt interface between two stoichiometric slabs in vacuum, at 0 K, with the film strained to the substrate. Indices are on the axes of each space group's standard setting. Each crystal was relaxed beforehand in r²SCAN+rVV10 in VASP. The learned potential PET-MAD ranked its faces and endings, and with D3 chose the arrangement, and but for magnetic metals and some other magnets set the film's thinning and inner displacements and each slab's far face, which DFT holds as they are. r²SCAN+rVV10 in our DFT code (PAW, 480 eV, dipole correction) relaxed up to 6 Å on each side of the interface, and the same atoms of each slab alone, for up to three pairs of endings. The values are those of the pair with the highest work of separation less the cost of its two cuts, which is the potential's less what the bare slabs gain in DFT.", "check_against_measurements": {"summary": "The works were compared with published values for 30 pairs. The 6 pairs of solid elements, whose values rest on estimated surface energies, were 0.27 J/m² off (root mean square), but the 24 of a metal on a carbide, nitride or boride, mostly measured as liquid drops and then raised by 28% (the median by which the solid metals' calculated surface energies exceed their liquids' measured surface tensions), were 1.3 J/m² too high on average, and their differences hardly beat predicting none (1.15 against 1.26 J/m²). The work functions of 41 faces, nearly all of elements, were 0.31 eV off, and 0.11 eV too low on average. Works between other compounds, and the distance, are unchecked. About a fifth of the library was added after this comparison: most of its magnets, ordered alloys and semimetals, every crystal of over 24 atoms, and those with Pr, Nd or a noble gas.", "properties": {"work of separation": {"bar": "missed, with an error in a change of 1.18 J/m², against a bar of 0.45 and 1.44 for predicting no change", "least_change_taken_as_resolved": "1.45 J/m²"}, "contact potential": {"bar": "missed, with an error in a change of 0.41 eV, against a bar of 0.30 and 0.82 for predicting no change", "least_change_taken_as_resolved": "0.45 eV"}}}, "warnings": ["Nothing tests how far the two crystals would react in time, or whether this interface could be grown. Other faces, endings or oxygen contents can give very different values."], "substrate": {"formula": "Pd4S", "space_group": "P-42_1c", "lattice_lengths_A": [5.136, 5.136, 5.599], "face": "(100)", "cells_in_the_ending": 1, "outer_planes_before_relaxing": "Pd, Pd₂ at 0.5 Å, Pd at 1.1 Å, S at 1.8 Å", "on_the_relaxed_bare_face": "each element's outermost atom lies at a depth of 0.0 Å for Pd and 1.3 Å for S", "bare_work_function_eV": 4.9}, "film": {"formula": "Ti3Al", "space_group": "P6_3/mmc", "lattice_lengths_A": [5.74, 5.74, 4.624], "face": "(0001)", "cells_in_the_ending": 1, "outer_planes_before_relaxing": "Ti₃Al, Ti₃Al at 2.3 Å", "on_the_relaxed_bare_face": "each element's outermost atom lies at a depth of 0.0 Å for Al and 0.1 Å for Ti", "note": "The lattice lengths are the unstrained crystal's, and the bare levels the strained film's.", "bare_work_function_eV": 4.36}, "fit": "2 cells of Ti₃Al(0001) on 2 of Pd₄S(100), with [11-20] along [001], in 57.5 Å² and 90 atoms; the film is strained by +3.3% and −2.5% in the plane and −0.2% along its normal", "values": {"work_of_separation_J_per_m2": 5.09, "shortest_distance_across_A": 2.51, "contact_potential_eV": -0.54}, "standard_errors": {}, "definitions": {"work_of_separation_J_per_m2": "The energy to part the interface into two relaxed slabs, with the film still strained.", "shortest_distance_across_A": "The shortest distance between an atom of the substrate and one of the film.", "contact_potential_eV": "The film's work function less the substrate's, on the bare faces that join."}, "search": ["the learned potential PET-MAD, with D3's dispersion, relaxed 32 placings of 2 pairs of endings, and has a work of separation of 5.05 J/m² for this one", "Pd₄S ends, before relaxing and in one cell of its face, in Pd, Pd₂ at 0.5 Å, Pd at 1.1 Å, S at 1.8 Å", "Ti₃Al ends, before relaxing and in one cell of its face, in Ti₃Al, Ti₃Al at 2.3 Å"], "other_endings": ["in the same DFT with Pd₄S ending in S, Pd at 0.8 Å, Pd₂ at 1.3 Å, Pd at 1.8 Å, which ranks 1.20 J/m² behind: contact potential −1.04 eV and work of separation 3.88 J/m², with a bare work function of 5.40 eV for Pd₄S and Ti–S nearest across (its joined cell's furthest atom, of Pd, moved 0.42 Å; less sure, for a slab that may have changed form)"], "bonding": "shortest distance across 2.51 Å (Al–Pd, the film's atom first); contacts within 1.17 times their covalent radii and 0.7 Å of both atoms' shortest: Al–Pd 10.4 per nm² at 2.51–2.74 Å, Ti–Pd 31.3 per nm² at 2.53–2.82 Å", "structure": {"cell_A": [[0.0, 5.599, 0.0], [-10.271, 0.0, 0.0], [0.0, 0.0, 36.0]], "symbols": "S Pd Pd Pd Pd S Pd Pd Pd Pd S Pd Pd Pd Pd S Pd Pd Pd Pd S Pd Pd Pd Pd S Pd Pd Pd Pd S Pd Pd Pd Pd S Pd Pd Pd Pd S Pd Pd Pd Pd S Pd Pd Pd Pd Ti Ti Ti Al Ti Ti Ti Al Ti Ti Ti Al Ti Ti Ti Al Ti Ti Ti Al Ti Ti Ti Al Ti Ti Ti Al Ti Ti Ti Al Ti Ti Ti Al Ti Ti Ti Al", "substrate_atoms": 50, "positions_from_the_learned_potential_A": [[-2.42, 3.04, 6.54], [-1.26, 4.87, 7.42], [-0.65, 2.09, 7.64], [-3.21, 1.23, 7.82], [-3.83, 4.01, 8.09], [-4.98, 0.28, 8.95], [-1.59, 3.66, 9.79], [-1.74, 0.85, 10.22], [-4.34, 2.11, 10.38], [-4.06, 4.85, 10.81], [-2.54, 2.81, 11.65], [-1.19, 4.72, 12.34], [-0.76, 1.92, 12.77], [-3.33, 0.88, 12.96], [-3.76, 3.72, 13.36], [-5.17, 0.03, 14.12], [-1.37, 3.74, 14.89], [-1.82, 0.78, 15.5], [-4.47, 1.91, 15.51], [-4.05, 4.73, 15.95], [-2.59, 2.75, 16.46], [-0.73, 5.35, 18.12], [-0.68, 2.56, 18.1], [-3.27, 1.06, 18.14], [-3.29, 3.93, 18.37], [-7.56, 3.04, 6.54], [-6.4, 4.87, 7.42], [-5.79, 2.09, 7.64], [-8.35, 1.23, 7.82], [-8.96, 4.01, 8.09], [-10.12, 0.28, 8.95], [-6.73, 3.66, 9.79], [-6.88, 0.85, 10.22], [-9.47, 2.11, 10.38], [-9.19, 4.85, 10.81], [-7.68, 2.81, 11.65], [-6.33, 4.72, 12.34], [-5.89, 1.92, 12.77], [-8.46, 0.88, 12.96], [-8.91, 3.71, 13.35], [-0.03, 0.04, 14.11], [-6.52, 3.74, 14.9], [-6.95, 0.8, 15.5], [-9.61, 1.89, 15.55], [-9.16, 4.71, 15.92], [-7.73, 2.75, 16.49], [-5.85, 5.34, 18.14], [-5.8, 2.55, 18.04], [-8.4, 1.08, 18.13], [-8.44, 3.95, 18.37], [-4.89, 3.96, 29.36], [-2.5, 5.3, 29.35], [-4.89, 1.03, 29.36], [-2.36, 2.5, 29.46], [-1.46, 3.9, 27.15], [-3.95, 2.5, 27.14], [-1.45, 1.11, 27.15], [-4.05, 5.3, 27.09], [-4.93, 3.92, 24.81], [-2.46, 5.3, 24.81], [-4.95, 1.1, 24.81], [-2.36, 2.5, 24.81], [-1.48, 3.88, 22.53], [-3.94, 2.48, 22.52], [-1.43, 1.12, 22.5], [-4.06, 5.3, 22.51], [-4.98, 3.9, 20.29], [-2.41, 5.31, 20.3], [-4.93, 1.08, 20.18], [-2.34, 2.48, 20.22], [-10.03, 1.16, 29.36], [-7.63, 2.5, 29.35], [-10.03, 3.83, 29.36], [-7.49, 5.3, 29.46], [-6.59, 1.1, 27.15], [-9.09, 5.3, 27.14], [-6.59, 3.9, 27.15], [-9.19, 2.5, 27.09], [-10.07, 1.12, 24.81], [-7.59, 2.5, 24.81], [-10.08, 3.9, 24.81], [-7.49, 5.3, 24.81], [-6.57, 1.09, 22.5], [-9.08, 5.32, 22.53], [-6.62, 3.92, 22.53], [-9.19, 2.51, 22.51], [-10.05, 1.11, 20.19], [-7.54, 2.5, 20.3], [-10.1, 3.91, 20.3], [-7.47, 5.33, 20.24]], "relaxed_positions_A": [[-2.42, 3.04, 6.54], [-1.26, 4.87, 7.42], [-0.65, 2.09, 7.64], [-3.21, 1.23, 7.82], [-3.83, 4.01, 8.09], [-4.98, 0.28, 8.95], [-1.59, 3.66, 9.79], [-1.74, 0.85, 10.22], [-4.34, 2.11, 10.38], [-4.06, 4.85, 10.81], [-2.54, 2.81, 11.65], [-1.19, 4.72, 12.34], [-0.76, 1.92, 12.77], [-3.33, 0.88, 12.96], [-3.77, 3.7, 13.37], [-5.16, 0.03, 14.13], [-1.37, 3.71, 14.87], [-1.83, 0.79, 15.46], [-4.46, 1.91, 15.53], [-4.04, 4.72, 15.97], [-2.58, 2.75, 16.46], [-0.72, 5.35, 18.18], [-0.65, 2.56, 18.12], [-3.28, 1.03, 18.15], [-3.29, 3.9, 18.39], [-7.56, 3.04, 6.54], [-6.4, 4.87, 7.42], [-5.79, 2.09, 7.64], [-8.35, 1.23, 7.82], [-8.96, 4.01, 8.09], [-10.12, 0.28, 8.95], [-6.73, 3.66, 9.79], [-6.88, 0.85, 10.22], [-9.47, 2.11, 10.38], [-9.19, 4.85, 10.81], [-7.68, 2.81, 11.65], [-6.33, 4.72, 12.34], [-5.89, 1.92, 12.77], [-8.46, 0.88, 12.96], [-8.91, 3.69, 13.35], [-0.03, 0.04, 14.12], [-6.5, 3.72, 14.88], [-6.96, 0.81, 15.46], [-9.62, 1.9, 15.55], [-9.15, 4.71, 15.92], [-7.74, 2.77, 16.48], [-5.84, 5.33, 18.17], [-5.8, 2.54, 18.1], [-8.38, 1.11, 18.17], [-8.42, 3.98, 18.39], [-4.9, 3.98, 29.4], [-2.5, 5.31, 29.39], [-4.9, 1.04, 29.4], [-2.36, 2.51, 29.5], [-1.46, 3.91, 27.19], [-3.96, 2.51, 27.18], [-1.46, 1.12, 27.19], [-4.06, 5.31, 27.13], [-4.94, 3.93, 24.85], [-2.46, 5.31, 24.85], [-4.95, 1.11, 24.85], [-2.36, 2.51, 24.85], [-1.48, 3.91, 22.54], [-3.95, 2.5, 22.52], [-1.44, 1.13, 22.52], [-4.06, 5.32, 22.54], [-4.96, 3.93, 20.3], [-2.41, 5.32, 20.3], [-4.92, 1.1, 20.21], [-2.31, 2.49, 20.26], [-10.04, 1.18, 29.4], [-7.64, 2.51, 29.39], [-10.04, 3.84, 29.4], [-7.5, 5.31, 29.5], [-6.6, 1.11, 27.19], [-9.1, 5.31, 27.18], [-6.59, 3.92, 27.19], [-9.2, 2.51, 27.13], [-10.08, 1.13, 24.85], [-7.6, 2.51, 24.85], [-10.09, 3.91, 24.85], [-7.5, 5.31, 24.85], [-6.58, 1.1, 22.52], [-9.09, 5.33, 22.54], [-6.61, 3.92, 22.55], [-9.19, 2.51, 22.55], [-10.03, 1.12, 20.21], [-7.54, 2.52, 20.32], [-10.07, 3.92, 20.32], [-7.46, 5.34, 20.28]], "largest_force_eV_per_A": 0.018}, "run_times": ["structure search with the learned potential PET-MAD and D3 (90 atoms): 163 s on 16 vCPUs (AMD EPYC).", "r²SCAN+rVV10 relaxation of a slab in our DFT code, 5 runs (40 to 90 atoms): 46 to 233 s each on 16 vCPUs (AMD EPYC, Intel Xeon).", "r²SCAN+rVV10 single point of a slab in our DFT code, 5 runs (40 to 90 atoms): 21 to 305 s each on 16 vCPUs (AMD EPYC, Intel Xeon)."]}